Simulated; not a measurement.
{"formula": "LaPdAl3", "space_group": "Pnma", "property": "optical response and colour of a metal", "method": {"name": "r²SCAN", "program": "dft", "known_error": "In our tests on 21 metals, its reflectance near 633 nm missed the measured one by 4 percentage points in the median, but by 19 to 28 in copper, TiN and AuAl₂, and in an earlier test by 38 in VN."}, "notes": ["The spectrum is that of independent particles, without local fields or spin–orbit coupling. The free electrons' damping isn't calculated, but taken as 0.1 eV. The transitions between bands are smeared by 0.1 eV, and their lifetimes, which would smooth peaks and dips, are left out.", "A reflectance is a flat surface's at normal incidence, and the colour is that of its mirror reflection in daylight. They and ε are means over polarisations. The film is free-standing and has that mean ε, and the sunlight is AM1.5G. The sphere is far smaller than the wavelength, and a value for a range is a mean over photon energy.", "r²SCAN misplaces the f levels of La, so the transitions from or to them are unreliable.", "The lowest plasmon is taken as the first energy at which ε₁ rises through zero with an ε₂ under 2, or under 5 if that zero is sharp. The strongest peak of energy loss can lie far higher. Over 8 eV ε₁ often grazes zero, so the plasmon can be many eV wide, and another zero could have counted. Its energy hasn't been tested against measurement."], "structure": {"cell": {"a": 8.466, "b": 4.294, "c": 11.108}, "sites": [["La", "4c", 0.1825, 0.25, 0.0132], ["Pd", "4c", 0.0989, 0.25, 0.3557], ["Al", "4c", 0.0591, 0.25, 0.5871], ["Al", "4c", 0.3588, 0.25, 0.7226], ["Al", "4c", 0.3788, 0.25, 0.2853]], "relaxed_in": "r²SCAN", "starting_structure": "a guess, made by putting other elements into a known structure and scaling its cell"}, "values": {"unscreened_plasma_energy_of_free_electrons_eV": 3.43, "least_unscreened_plasma_energy_over_polarisations_eV": 2.3, "polarisation_of_plasmon_and_onset": "along b", "lowest_plasmon_eV": 13.69, "interband_onset_eV": null, "reflectance_percent": {"450 nm": 56, "550 nm": 54, "633 nm": 54, "650 nm": 55}, "permittivity_at_633_nm": {"ε1": 0.03, "ε2": 21}, "interband_ε2": {"0.5 eV": 59, "0.75 eV": 41, "1 eV": 30, "1.25 eV": 22, "1.5 eV": 24, "2 eV": 20, "3 eV": 13, "5 eV": 8.5}, "colour_CIELAB": {"L*": 78, "a*": 0, "b*": -2, "C*": 2}, "sunlight_absorbed_by_an_opaque_piece_percent": 43, "daylight_through_a_10_nm_film_percent": 21, "width_of_hyperbolic_range_eV": 0.0, "absorption_of_a_small_sphere_in_water_um2_per_um3": {"400 to 700 nm": 15, "700 to 1350 nm": 5.5}, "mean_interband_ε2_from_800_to_2500_nm": 33}, "ground_state": {"method": "r²SCAN", "program": "dft", "energy_above_hull_meV_per_atom": 47, "magnetic_order": "none"}, "notes_on_the_results": {"notes": ["The free electrons' plasma energy is 3.43 eV (2.6 along a, 4.8 along b and 2.3 along c). The plasmon is given for light polarised along b, where the crystal conducts best. That polarisation's ε₁ first rises through zero at 1.50 eV, but with an ε₂ of 18 that is too damped to count as a plasmon. The lowest zero that is sharp, or has little loss, is the plasmon at 13.69 eV.", "For light polarised along b, the ε₂ of the transitions between bands is already over 1 at 0.3 eV, the lowest energy that is looked at, so no onset is given. A clear window, in which it stays under 1 just above the plasmon, is looked for only where the plasmon lies under 5 eV.", "At 633 nm, by axis, ε is −3.7 + 26i along a, 2.2 + 18i along b and 1.6 + 19i along c. Depending on the polarisation, it reflects 60% along a, 50% along b and 52% along c, a contrast of 10 points.", "The absorption of a small sphere of it in water has no strong, clear peak between 0.5 and 5 eV, but rises to 66 μm² per μm³ by 5 eV. The sphere's plasmon needs ε₁ near −3.5 and a small ε₂.", "From 1.76 eV to 2.45 eV, ε₁ is negative for one polarisation and positive for another, and that is the widest of several such stretches. But to count as hyperbolic it has to be larger in size than ε₂ in both, and no such range is 0.05 eV wide. Within that stretch it comes nearest at 2.29 eV, where ε is −3.1 + 24i along a, 1.8 + 19i along b and 2.6 + 20i along c.", "The remaining notes are on the crystal's structure and ground state.", "The crystal lies 47 meV per atom above another structure of this formula, one from Alexandria in space group I4mm."]}, "run_times": {"this_property": ["r²SCAN single point with independent-particle optics (20 atoms, 144 k-points, 72-point k-mesh for the optics, 264 bands, k·p interpolation between the k-points): 3.2 min on 16 vCPUs (Intel Xeon)."]}}